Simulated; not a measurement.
{"formula": "Co3Ni", "space_group": "Pmmn", "property": "electric field gradients and quadrupole couplings", "method": {"name": "r²SCAN", "program": "our DFT code", "known_error": "In our tests on 74 crystals, none a known magnet or with a U, 83 quadrupole couplings lay typically 10% from the measured ones, but small ones can be far off, and in four salts with nearly degenerate d orbitals Fe's Mössbauer splittings were mostly 1.6 to 3 times too large."}, "notes": ["The gradients are for atoms at rest. Vzz is the tensor's principal value of largest size. A coupling is the size of eQVzz/h, for the isotope's tabulated quadrupole moment Q (Stone, IAEA, INDC(NDS)-0833, 2021). A site's number counts its element's sites in the structure's order.", "The gradient at Ni is less sure than the known error says. In our repeats of gradients over 0.3 × 10²¹ V/m² that passed our other checks, our DFT code's and VASP's sizes differed by over a quarter at 17 of 48 sites of Ni and 12 of 44 of Ir, against 4% of all others.", "The gradients are those of the magnetic state, whose order, uneven filling of the orbitals or slight distortion can give a site a gradient or an asymmetry that the structure's symmetry forbids. Where it makes a site's atoms differ, the largest is given. An NQR line leaves out the hyperfine field of that order, which would split it.", "The remaining notes are on the crystal's structure and ground state.", "r²SCAN puts the magnetic metals Cr, Fe and Co too low in energy beside many of their compounds, so one that has been made can seem unstable, most of all where that element is among its competing phases.", "r²SCAN can give a metal moments that are too large, or that the real one lacks, and can choose the wrong order."], "caution": "Some of these results are doubtful; see the notes after them.", "values": {"sites": {"Co1": {"Vzz_1e21_V_per_m2": 0.48, "asymmetry": 0.84, "Vzz_axis": "along c", "isotope": "59Co", "quadrupole_coupling_size_MHz": 4.88, "highest_NQR_line_MHz": 0.967}, "Co2": {"Vzz_1e21_V_per_m2": 0.87, "asymmetry": 0.11, "Vzz_axis": "towards a neighbouring Co", "isotope": "59Co", "quadrupole_coupling_size_MHz": 8.85, "highest_NQR_line_MHz": 1.9}, "Ni": {"Vzz_1e21_V_per_m2": -0.35, "asymmetry": 0.84, "isotope": "61Ni", "quadrupole_coupling_size_MHz": 1.39, "highest_NQR_line_MHz": 0.773}}}, "structure": {"origin_choice": 2, "cell": {"a": 3.999, "b": 4.961, "c": 4.271}, "sites": [["Co", "2a", 0.25, 0.25, 0.17], ["Co", "4e", 0.25, 0.502, 0.6671], ["Ni", "2b", 0.25, 0.75, 0.1691]], "relaxed_in": "r²SCAN", "starting_structure": "a calculated one from the Alexandria database"}, "ground_state": {"method": "r²SCAN", "program": "our DFT code", "energy_above_hull_meV_per_atom": 6, "magnetic_order": "ferromagnetic"}, "notes_on_the_results": {"notes": ["By Löwdin's projections, Co1's d orbitals hold 7.77 electrons, and dxy + dx²−y² − (dxz + dyz)/2 − dz² is +0.01, with z along the axis of Vzz; Co2's d orbitals hold 7.76 electrons, and dxy + dx²−y² − (dxz + dyz)/2 − dz² is +0.02, with z along the axis of Vzz. These counts move charge from anions to cations, so they compare only between sites with like neighbours, and to about 0.03 electron. A positive imbalance makes Vzz more positive, but uneven p orbitals, which aren't counted, often outweigh it.", "At Ni, a coarser mesh of k-points may change the gradient by up to a quarter, or by 0.04 × 10²¹ V/m² where it is small.", "Where the asymmetry is near 1, Vzz's sign and axis say little.", "The remaining notes are on the crystal's structure and ground state.", "The crystal lies 6 meV per atom above another structure of this formula, one from the Materials Project in space group P6_3/mmc."]}, "run_times": {"this_property": ["Our DFT code, r²SCAN single point with electric field gradients, 2 runs (8 atoms, spin-polarised): 55 s (2,178 k-points) and 2.2 min (4,620 k-points) on 16 vCPUs (AMD EPYC).", "Our DFT code, r²SCAN single point (8 atoms, 1,008 k-points, spin-polarised): 42 s on 16 vCPUs (AMD EPYC).", "Together these used 61 vCPU-minutes."]}}